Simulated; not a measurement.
{"formula": "AgSeBr4", "space_group": "C2/c", "property": "orbital make-up of the electronic states", "method": {"name": "r²SCAN+rVV10, with Löwdin's projections of the states", "program": "our DFT code", "known_error": "In our tests on 61 crystals, our DFT code and VASP agreed within 0.05 eV on a centre and 1 point on a share nine times in ten, but another choice of orbitals often changes a share by 10 to 60% of itself, and typically moves a centre by 0.1 eV, or by 0.3 for an early metal's d and 0.7 for a metal's p."}, "notes": ["Our DFT code projects the states on free atoms' orbitals, made orthogonal by Löwdin's method, and our own script averages over energy, so counts and shares are approximate.", "A shell's centre is the mean energy of the middle 80% of its filled states, over all its element's atoms, and its marks are the means around their 10% and 90% points. Its count includes its share of the bonds, so a formally empty shell has one too.", "Energies are from the Fermi level, and states are counted down to −12 eV, or −17 for Se 4p and Br 4p. A shell may have gaps between its marks, so its centre is a mean and needn't be a level. Weight in a distant band can pull a mark far out, and the centre too.", "Densities of states are of both spins, and are converged to about 5%, except beside narrow peaks and in dips. Those at the Fermi level are averaged over about 0.1 eV, so beside a steep edge they take in its tail.", "The rest of the states lies in shells that aren't named, such as most elements' outer s, or in no orbital, as between the atoms. Most metals' empty p shells aren't projected on, so their neighbours' counts and shares take in part of that weight.", "These states are calculated without spin–orbit coupling, which would split Br 4p and Se 4p.", "The remaining notes are on the crystal's structure and ground state.", "Without a U, r²SCAN+rVV10 can turn an insulating oxide or halide with moments into a metal.", "r²SCAN+rVV10 can give a metal moments that are too large, or that the real one lacks, and can choose the wrong order."], "caution": "The crystal's structure or ground state is in some doubt; see the notes after the results.", "structure": {"cell": {"a": 7.818, "b": 14.643, "c": 7.032, "beta": 121.44}, "sites": [["Ag", "4e", 0, 0.183, 0.25], ["Se", "4e", 0, 0.6733, 0.25], ["Br", "8f", 0.2121, 0.1892, 0.7137], ["Br", "8f", 0.2238, 0.4434, 0.7445]], "relaxed_in": "r²SCAN+rVV10", "starting_structure": "a calculated one from the Alexandria database"}, "values": {"filled_shells": {"Ag 4d": {"electrons_per_atom": 9.8, "centre_eV": -2.81, "lower_mark_eV": -3.9, "upper_mark_eV": -1.0}, "Se 4p": {"electrons_per_atom": 3.5, "centre_eV": null, "lower_mark_eV": null, "upper_mark_eV": -0.8}, "Br 4p": {"electrons_per_atom": 5.3, "centre_eV": -2.7, "lower_mark_eV": -5.1, "upper_mark_eV": -0.9}}, "states_at_the_fermi_level_per_eV_per_atom": 0.28, "mean_states_per_eV_per_atom_in_ranges_from_the_fermi_level": {"−1.5 to 0 eV": 0.72, "−0.3 to 0 eV": 0.32, "0 to 0.3 eV": 0.33, "0 to 1.5 eV": 0.11}, "shares_at_the_fermi_level_percent": {"Br 4p": 49, "Se 4p": 39, "Ag 4d": 10, "the rest": 2}, "states_at_the_fermi_level_per_eV_per_atom_of_its_element": {"Ag 4d": 0.17, "Se 4p": 0.66, "Br 4p": 0.21}}, "ground_state": {"method": "r²SCAN+rVV10", "program": "our DFT code", "energy_above_hull_meV_per_atom": 54, "magnetic_order": "antiferromagnetic", "kind_of_order_is_decided_in_this_method": false}, "notes_on_the_results": {"notes": ["Part of Se 4p lies far down, among the s bands, which pull its lower mark down to −8.8 eV, and can pull its centre too, which comes out at −4.32 eV, so neither is given as a value.", "Within 1.5 eV of the Fermi level the density of states, per eV and atom and averaged over about 0.1 eV, is highest (1.08) at −1.35 eV. Unaveraged, it is under 0.002, as in a gap or a very light band, from about +0.58 to +1.63 eV.", "The remaining notes are on the crystal's structure and ground state.", "The magnetic order is undecided, since the lowest states are too close to rank with confidence."]}, "run_times": {"this_property": ["Our DFT code, r²SCAN+rVV10 single point with density of states (24 atoms, 75 k-points, 540-point k-mesh for the density of states, spin-polarised): 5.3 min on 16 vCPUs (Intel Xeon)."]}}